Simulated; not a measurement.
{"formula": "La5Zn2Te", "space_group": "I4/mcm", "property": "a calculation that gave no result", "of": {"calculation": "the spins' linear response", "settings": {"transition": "Curie", "functional": "r2SCAN"}}, "method": {"name": "the spins' linear response, for the crystal as relaxed in r²SCAN", "program": "dft"}, "caution": "The crystal's structure or ground state is in some doubt; see the notes after the results.", "structure": {"cell": {"a": 8.725, "c": 12.926}, "sites": [["La", "4c", 0, 0, 0], ["La", "16l", 0.1526, 0.6526, 0.143], ["Zn", "8h", 0.3553, 0.8553, 0], ["Te", "4a", 0, 0, 0.25]], "relaxed_in": "r²SCAN", "starting_structure": "a calculated one from the Alexandria database"}, "ground_state": {"method": "r²SCAN", "program": "dft", "energy_above_hull_meV_per_atom": 43, "magnetic_order": "ferromagnetic", "kind_of_order_is_decided_in_this_method": false}, "notes_on_the_results": {"notes": ["The calculation in r²SCAN gave no ordering temperature. In this calculation the moments die, so there is nothing to couple.", "The remaining notes are on the crystal's structure and ground state.", "The magnetic order is undecided, since the lowest states are too close to rank with confidence. DFT often gives a metal weak moments that the real one lacks, so this one's may not be real."]}, "run_times": {"this_calculation": ["r²SCAN single point (16 atoms, 3×3×3 k-mesh, spin-polarised, light settings): 26 s on 4 vCPUs (AMD EPYC)."]}}